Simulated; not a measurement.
{"formula": "Cr3NiN", "space_group": "P2_1/m", "property": "Bader charges", "method": {"name": "r²SCAN, with Bader's analysis of the density", "program": "our DFT code", "known_error": "In our tests on over 100 crystals, our DFT code's and VASP's mean charges of an element differed by 0.01 e in the median, and by about 0.3 e at most, in perchlorates, where our DFT code's match a calculation with all the electrons."}, "notes": ["Sites are numbered by element in the order of the structure's list, and are given only where an element's atoms differ by 0.05 e or more.", "A Bader charge is not an oxidation state: in a salt it's usually smaller, and in an alloy it also counts how the atoms share the space.", "Our own script averages the atoms' charges, and gives any maximum of the density on a bond between two like atoms of a non-metal or metalloid to those atoms.", "Electrons between the atoms, as in an electride, count as an atom's unless the density has a maximum there.", "The remaining notes are on the crystal's structure and ground state.", "r²SCAN can give a metal moments that are too large, or that the real one lacks, and can choose the wrong order.", "r²SCAN puts the magnetic metals Cr, Fe and Co too low in energy beside many of their compounds, so this crystal's energy above the hull may be too high."], "caution": "The crystal's structure or ground state is in some doubt; see the notes after the results.", "structure": {"cell": {"a": 2.753, "b": 8.025, "c": 5.213, "beta": 104.25}, "sites": [["Cr", "2e", 0.0625, 0.25, 0.0514], ["Cr", "4f", 0.3934, 0.0343, 0.7192], ["Ni", "2e", 0.7835, 0.25, 0.4922], ["N", "2a", 0, 0, 0]], "relaxed_in": "r²SCAN", "starting_structure": "a calculated one from the Alexandria database"}, "values": {"mean_charges_e": {"Cr": 0.83, "Ni": -0.87, "N": -1.61}, "charges_of_unlike_sites_e": {"Cr1": 0.78, "Cr2": 0.85}, "mean_basin_volumes_Å3": {"Cr": 10.6, "Ni": 14.6, "N": 9.5}}, "ground_state": {"method": "r²SCAN", "program": "our DFT code", "energy_above_hull_meV_per_atom": 159, "magnetic_order": "antiferromagnetic"}, "notes_on_the_results": {"notes": ["The remaining notes are on the crystal's structure and ground state.", "The crystal's relaxation began in space group Cmcm with 10 atoms in the primitive cell, and didn't keep that symmetry.", "Another structure of this formula, one built by analogy in space group P-4m2, lies 26 meV per atom below the crystal.", "Against the structure on which the magnetic orders were first compared, the lowest one's relaxation strains the crystal by up to 3.2% and shifts atoms by up to 0.14 Å."]}, "run_times": {"this_property": ["Our DFT code, r²SCAN single point with Bader charges (20 atoms, 384 k-points, spin-polarised): 2.5 min on 16 vCPUs (Intel Xeon)."]}}